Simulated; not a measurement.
{"formula": "Y6As3P2Se", "space_group": "C2/m", "property": "optical response and colour of a metal", "method": {"name": "r²SCAN", "program": "dft", "known_error": "In our tests on 21 metals, its reflectance near 633 nm missed the measured one by 4 percentage points in the median, but by 19 to 28 in copper, TiN and AuAl₂, and in an earlier test by 38 in VN."}, "notes": ["The spectrum is that of independent particles, without local fields or spin–orbit coupling. The free electrons' damping isn't calculated, but taken as 0.1 eV. The transitions between bands are smeared by 0.1 eV, and their lifetimes, which would smooth peaks and dips, are left out.", "A reflectance is a flat surface's at normal incidence, and the colour is that of its mirror reflection in daylight. They and ε are means over polarisations. The film is free-standing and has that mean ε, and the sunlight is AM1.5G. The sphere is far smaller than the wavelength, and a value for a range is a mean over photon energy.", "The lowest plasmon is taken as the first energy at which ε₁ rises through zero with an ε₂ under 2, or under 5 if that zero is sharp. The strongest peak of energy loss can lie far higher."], "values": {"unscreened_plasma_energy_of_free_electrons_eV": 3.36, "least_unscreened_plasma_energy_over_polarisations_eV": 3.25, "polarisation_of_plasmon_and_onset": "none, as they are those of the mean ε", "lowest_plasmon_eV": 1.0, "interband_onset_eV": null, "width_of_clear_window_above_plasmon_eV": 0.45, "reflectance_percent": {"450 nm": 34, "550 nm": 34, "633 nm": 33, "650 nm": 33}, "permittivity_at_633_nm": {"ε1": 10, "ε2": 7.2}, "interband_ε2": {"0.5 eV": 0.74, "0.75 eV": 0.23, "1 eV": 0.19, "1.25 eV": 0.24, "1.5 eV": 1.5, "2 eV": 7.2, "3 eV": 8.7, "5 eV": 8.9}, "colour_CIELAB": {"L*": 65, "a*": -1, "b*": 0, "C*": 1}, "sunlight_absorbed_by_an_opaque_piece_percent": 65, "daylight_through_a_10_nm_film_percent": 44, "width_of_hyperbolic_range_eV": 0.0, "absorption_of_a_small_sphere_in_water_um2_per_um3": {"400 to 700 nm": 10, "700 to 1350 nm": 4.6}, "mean_interband_ε2_from_800_to_2500_nm": 0.44}, "structure": {"cell": {"a": 17.757, "b": 4.076, "c": 8.157, "beta": 103.22}, "sites": [["Y", "4i", 0.1688, 0, 0.08], ["Y", "4i", 0.1702, 0, 0.5902], ["Y", "4i", 0.4977, 0, 0.241], ["As", "2a", 0, 0, 0], ["As", "4i", 0.3354, 0, 0.6663], ["P", "4i", 0.3337, 0, 0.1677], ["Se", "2c", 0, 0, 0.5]], "relaxed_in": "r²SCAN", "starting_structure": "a calculated one from the Alexandria database"}, "ground_state": {"method": "r²SCAN", "program": "dft", "energy_above_hull_meV_per_atom": 9, "magnetic_order": "none"}, "notes_on_the_results": {"notes": ["The free electrons' plasma energy is 3.36 eV (3.4 along b, 3.4 at 25° from c and 3.3 at 12° from a). With the transitions between bands, the lowest plasmon lies at 1.00 eV, where the mean ε₁ rises through zero and ε₂, with the free electrons' part, is 1.3.", "Up to 8 eV, the mean ε₂ of the transitions between bands has a local peak of 9.4 at 4.4 eV. It is already over 1 at 0.3 eV, the lowest energy that is looked at, so no onset is given. But it falls under 1 higher up. Counting only energies below 5 eV, it stays there longest from 0.47 eV, and that stretch ends at 1.45 eV. It stays under 1 from the plasmon up to 1.45 eV, which is a clear window of 0.45 eV.", "Between 0.5 and 5 eV, a small sphere of it in water absorbs with its most prominent peak at 0.89 eV, where its cross-section for each volume is 52 μm² per μm³ and ε is −3.6 + 1.7i for the polarisation that absorbs most. The sphere's plasmon needs ε₁ near −3.5 and a small ε₂.", "From 6.09 eV to 6.19 eV, ε₁ is negative for one polarisation and positive for another. But to count as hyperbolic it has to be larger in size than ε₂ in both, and no such range is 0.05 eV wide. Within that stretch it comes nearest at 6.15 eV, where ε is −0.21 + 8.0i perpendicular to the bc plane and 0.19 + 8.3i along c."]}, "run_times": {"this_property": ["r²SCAN single point with independent-particle optics (12 atoms, 240 k-points, 120-point k-mesh for the optics, 181 bands, k·p interpolation between the k-points): 55 s on 16 vCPUs (AMD EPYC)."]}}